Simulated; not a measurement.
{"formula": "HfMoO4", "space_group": "C2/m", "property": "band gap and magnetic moments under pressure", "method": {"name": "r²SCAN+U (U = 2.7 eV on Mo), from cells of slightly less and more volume with the shape and atoms relaxed, at 0 K", "program": "dft", "known_error": "In our tests of r²SCAN on nine mostly stiff crystals without moments, the gap's dE/d ln V was on average 1.0 eV from the measured one and its dE/dP 7 meV per GPa, though a soft crystal's error per GPa can be many times that, and those tests say nothing of a magnet's slopes."}, "notes": ["The slopes leave out spin–orbit coupling, which can change them.", "The remaining notes are on the crystal's structure and ground state.", "The gap in r²SCAN+U may be too narrow, but a U on Mo or W can also open a gap in a crystal that is really a metal.", "r²SCAN+U can choose the wrong magnetic order, or give one to a crystal that really has none.", "With a U, an order of the d orbitals can distort a crystal far more than it really does."], "caution": "Some of these results are doubtful; see the notes after them.", "structure": {"cell": {"a": 6.747, "b": 6.711, "c": 3.216, "beta": 91.38}, "sites": [["Hf", "2a", 0, 0, 0], ["Mo", "2d", 0, 0.5, 0.5], ["O", "4h", 0, 0.1975, 0.5], ["O", "4i", 0.3098, 0, 0.0119]], "relaxed_in": "r²SCAN+U (U = 2.7 eV on Mo)", "starting_structure": "a calculated one from the Alexandria database"}, "values": {"gap_slope_with_pressure_meV_per_GPa": -4.4, "gap_slope_with_log_volume_eV": 0.99, "least_direct_gap_slope_with_log_volume_eV": 0.9, "log_moment_slope_with_log_volume": 0.28, "hydrostatic_bulk_modulus_GPa": 226}, "ground_state": {"method": "r²SCAN+U", "program": "dft", "energy_above_hull_meV_per_atom": 56, "band_gap_eV": 1.55, "band_gap_with_spin_orbit_eV": 1.54, "magnetic_order": "antiferromagnetic"}, "notes_on_the_results": {"notes": ["With 2% less and more volume (steps of 0.02 in ln V), and the shape and atoms relaxed, in the same magnetic order, the pressure changes by +4.72 and −4.31 GPa, which is a bulk modulus of 226 GPa. Each 1% of volume changes a by 0.42%, b by 0.39% and c by 0.19%, and the angles too.", "The r²SCAN+U gap changes by −20 meV when squeezed and by +19 meV when stretched, so dE/d ln V is 0.99 eV and dE/dP is −4.4 meV per GPa.", "The least direct gap changes by −18 meV when squeezed and by +18 meV when stretched, so its dE/d ln V is 0.90 eV and its dE/dP is −4.0 meV per GPa.", "The integral of the spin density's size, which is 0.35 μB per atom, changes by −0.53% when squeezed and by +0.60% when stretched, so d ln m/d ln V is 0.28.", "A slope of under 1 eV in the volume is within the method's error, so even its sign is unsure.", "The remaining notes are on the crystal's structure and ground state.", "The crystal's relaxation began in space group Cmmm with 6 atoms in the primitive cell, and didn't keep that symmetry.", "A U works against bonds between atoms of Mo or W, and favours moments in their place: in our tests with r²SCAN, it removed the pairs of MoO₂'s measured structure, and took the real La₂Mo₂O₇ from 9 to 67 meV per atom above the hull. Here such atoms have moments and lie near enough to bond, so those moments, the structure and any gap may be false, and the crystal may seem more stable than it is."]}, "run_times": {"this_property": ["r²SCAN+U relaxation in a fixed cell, 9 runs (12 atoms, 252 k-points, spin-polarised): from 24 s (1 step) to 81 s (5 steps) on 16 vCPUs (AMD EPYC), summing to 7.3 min.", "r²SCAN+U single point with band energies, 3 runs (12 atoms, 252 k-points, bands at 87 k-points, spin-polarised): 19 to 27 s each on 16 vCPUs (AMD EPYC), summing to 71 s.", "Together these used 2.3 vCPU-hours."]}}